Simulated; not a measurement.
{"formula": "PdPt14Al", "space_group": "Amm2", "property": "plasma frequency and Fermi velocity", "method": {"name": "r²SCAN", "program": "The DFT code and BoltzTraP2 26.3.1", "known_error": "In our tests on 28 metals, its plasma frequencies missed the measured ones by 13% in the median and were mostly too high, most of all in the magnets Fe and FeSn, at 1.7 and 2.6 times the measured."}, "notes": ["BoltzTraP2 interpolated the bands from 15834 irreducible k-points. The sums over the Fermi surface are at 300 K, without spin–orbit coupling. The plasma frequency is Drude's, unscreened. All electrons are taken to have one mean free path λ, which isn't calculated. Correlations that make electrons heavier are left out."], "values": {"plasma_frequency_eV": 4.57, "rms_fermi_velocity_1e5_m_per_s": 2.78, "resistivity_times_mean_free_path_1e-16_ohm_m2": 7.74, "lowest_plasma_frequency_eV": 2.55, "highest_plasma_frequency_eV": 5.35, "resistivity_times_mean_free_path_along_best_axis_1e-16_ohm_m2": 5.92, "resistivity_times_mean_free_path_along_worst_axis_1e-16_ohm_m2": 17.5}, "structure": {"cell": {"a": 9.229, "b": 5.504, "c": 9.563}, "sites": [["Pd", "2a", 0, 0, 0], ["Pt", "2b", 0.5, 0, 0.1781], ["Pt", "2b", 0.5, 0, 0.677], ["Pt", "4c", 0.2411, 0, 0.3421], ["Pt", "4c", 0.2499, 0, 0.8399], ["Pt", "4d", 0, 0.2478, 0.7511], ["Pt", "4e", 0.5, 0.2495, 0.4277], ["Pt", "8f", 0.2443, 0.2486, 0.5895], ["Al", "2a", 0, 0, 0.5053]], "relaxed_in": "r²SCAN", "starting_structure": "a calculated one from the Alexandria database"}, "ground_state": {"method": "r²SCAN", "program": "dft", "energy_above_hull_meV_per_atom": 45, "magnetic_order": "none"}, "notes_on_the_results": {"notes": ["The plasma frequency is 5.35 eV along c, 5.24 along b and 2.55 along a, with a root mean square of 4.57. On their own k-mesh, these sums have 1.57 states per eV and atom at the Fermi level.", "The resistivity times λ is 5.92 × 10⁻¹⁶ Ω m² along c, 6.21 along b and 17.5 along a, with a harmonic mean of 7.74."]}, "run_times": {"this_property": ["r²SCAN single point with band energies, 55 runs (16 atoms, 180 k-points): from 12 s (bands at 65 k-points) to 3.3 min (bands at 609 k-points) on 16 vCPUs, summing to 1.7 h.", "BoltzTraP2, band interpolation and Boltzmann transport, 5 runs (16 atoms, 22 bands): from 5 s (65 irreducible k-points) to 54 s (2,778 irreducible k-points) on 4 vCPUs (AMD EPYC), summing to 90 s.", "BoltzTraP2, band interpolation and Boltzmann transport, 2 runs (16 atoms, 22 bands): 2.6 min (7,515 irreducible k-points) and 16 min (15,834 irreducible k-points) on 32 vCPUs.", "Together these used 37 vCPU-hours."]}}